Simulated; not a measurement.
{"material": "amorphous Ti₀.₈Tb₀.₂O₁.₁₆N₀.₅ on GaN", "family": "amorphous insulators on GaN and silicon carbide", "design": {"channel": "GaN", "host": "Ti", "guest": "Tb", "share": 0.2, "nitrogen": 0.3}, "what": "one periodic stack of amorphous Ti₀.₈Tb₀.₂O₁.₁₆N₀.₅ and GaN(0001), with two interfaces", "formula": "Ga120Tb8Ti32H18N142O52", "method": "Quenched from the melt with the learned potential PET-MAD, and partly relaxed in r²SCAN (our DFT code) with the channel's inner planes held. The barriers use this stack's line-up, HSE06 edges for the channel, and dielectric-dependent PBE0 edges for the vibrating glass. The channel is two mirrored halves, whose backs are capped with hydrogen and face each other across a gap.", "check_against_measurements": {"summary": "Barriers for holes were compared with 18 photoemission values from three groups, mostly of simple oxides on GaN. A change of insulator within one group's values was 0.63 eV off, against 1.03 eV for predicting no change, but among the metal oxides alone it was hardly better than predicting no change. Barriers for electrons failed the same check (1.6 eV off, no better than no change), and oxynitrides, the interface's own dipole and the other properties are unchecked.", "properties": {"barrier for holes": {"bar": "missed, with an error in a change of 0.63 eV, where 0.5 was allowed and predicting no change gives 1.03", "least_change_taken_as_resolved": "0.65 eV"}}, "failed": {"barrier for electrons": "an error in a change of 1.63 eV, against a bar of 0.50 and 1.60 for predicting no change"}}, "known_limit": "Against 12 measured cases on GaN and SiC, ten of this method's conduction edges were within about 0.8 eV, as often high as low. MgO's was about 3 eV too low, and that of an oxide of Al and Ti 1.5 eV too high. So a change in the barrier for electrons between insulators was no better than predicting none. Where our DFT code holds a lanthanide's 4f shell in the core, it uses pslibrary's PAW files with an added f projector. That projector was set by agreement with VASP, so a repeat in VASP isn't wholly independent.", "caveats": ["The learned potential treated Tb as Y. DFT has Tb with its 4f shell in the core, so the edges leave out any 4f levels.", "By our own rule, a cell is partly crystallised if its cations' strongest Bragg peak is over half a perfect crystal's. Glassy ones have 0.15 to 0.4 of it, and some lie between.", "The hybrid's gaps of these glasses can miss those of real films by about 2 eV either way. Silica's is 9.9 eV against a measured 8.9 (Afanas'ev and Stesmans, 2000), and MgO's barriers on GaN are 2.3 eV for holes and 0.1 for electrons, against a measured 1.2 and 2.8 (Supardan and colleagues, 2019)."], "against_photoemission": "This very pair wasn't compared. In the check's TiO₂ on GaN, the insulator's conduction edge over the channel's valence edge is 0.53 eV above one group's measured value, and the barrier for holes is 0.34 eV above one group's measured value. Nitrogen moves the valence edge, and this design may miss by another amount.", "quench_ps": 13.8, "partly_crystallised": false, "strongest_bragg_peak_of_the_cations": 0.307, "barriers_ev": {"electrons": 0.096, "holes": -0.044}, "r2scan_gap_at_one_k_point_ev": 2.143, "largest_force_left_ev_angstrom": 0.049, "structure_from_learned_potential": {"lattice_angstrom": [[9.567, 5.524, 0.0], [-9.567, 5.524, 0.0], [0.0, 0.0, 44.02]], "sites_fractional": [["Ga", 0.9999, 0.4981, 0.6373], ["Ga", 0.1646, 0.8359, 0.6368], ["Ga", 0.0009, 0.0024, 0.636], ["Ga", 0.1658, 0.3348, 0.6379], ["Ga", 0.3356, 0.6739, 0.6372], ["Ga", 0.3318, 0.1696, 0.6371], ["Ga", 0.5019, 0.5023, 0.6375], ["Ga", 0.669, 0.8348, 0.6363], ["Ga", 0.5036, 0.0045, 0.6389], ["Ga", 0.6679, 0.335, 0.6368], ["Ga", 0.8341, 0.6693, 0.6355], ["Ga", 0.8359, 0.1668, 0.6378], ["N", 0.1658, 0.6682, 0.6231], ["N", 0.3358, 0.0026, 0.6242], ["N", 0.1658, 0.1694, 0.6221], ["N", 0.3341, 0.5036, 0.6244], ["N", 0.5028, 0.8389, 0.6227], ["N", 0.5007, 0.3342, 0.6228], ["N", 0.6663, 0.6684, 0.6219], ["N", 0.8342, 0.0012, 0.6223], ["N", 0.6692, 0.169, 0.6236], ["N", 0.8347, 0.5005, 0.6227], ["N", 0.9995, 0.8359, 0.6218], ["N", 0.0002, 0.3329, 0.6224], ["Ga", 0.1664, 0.6667, 0.5786], ["Ga", 0.3341, 0.0004, 0.5789], ["Ga", 0.1664, 0.1671, 0.5781], ["Ga", 0.3333, 0.5003, 0.579], ["Ga", 0.5004, 0.8344, 0.5784], ["Ga", 0.5002, 0.3334, 0.5784], ["Ga", 0.6665, 0.6669, 0.578], ["Ga", 0.8335, 0.0003, 0.5782], ["Ga", 0.667, 0.1666, 0.5787], ["Ga", 0.8338, 0.4998, 0.5783], ["Ga", 0.0001, 0.8338, 0.5778], ["Ga", 0.0001, 0.3331, 0.5784], ["N", 0.0, 0.5, 0.5638], ["N", 0.1667, 0.8333, 0.5638], ["N", 0.0, 0.0, 0.5638], ["N", 0.1667, 0.3333, 0.5638], ["N", 0.3333, 0.6667, 0.5638], ["N", 0.3333, 0.1667, 0.5638], ["N", 0.5, 0.5, 0.5638], ["N", 0.6667, 0.8333, 0.5638], ["N", 0.5, 0.0, 0.5638], ["N", 0.6667, 0.3333, 0.5638], ["N", 0.8333, 0.6667, 0.5638], ["N", 0.8333, 0.1667, 0.5638], ["Ga", 0.0, 0.5, 0.5194], ["Ga", 0.1667, 0.8333, 0.5194], ["Ga", 0.0, 0.0, 0.5194], ["Ga", 0.1667, 0.3333, 0.5194], ["Ga", 0.3333, 0.6667, 0.5194], ["Ga", 0.3333, 0.1667, 0.5194], ["Ga", 0.5, 0.5, 0.5194], ["Ga", 0.6667, 0.8333, 0.5194], ["Ga", 0.5, 0.0, 0.5194], ["Ga", 0.6667, 0.3333, 0.5194], ["Ga", 0.8333, 0.6667, 0.5194], ["Ga", 0.8333, 0.1667, 0.5194], ["N", 0.1667, 0.6667, 0.5048], ["N", 0.3333, 1.0, 0.5048], ["N", 0.1667, 0.1667, 0.5048], ["N", 0.3333, 0.5, 0.5048], ["N", 0.5, 0.8333, 0.5048], ["N", 0.5, 0.3333, 0.5048], ["N", 0.6667, 0.6667, 0.5048], ["N", 0.8333, 1.0, 0.5048], ["N", 0.6667, 0.1667, 0.5048], ["N", 0.8333, 0.5, 0.5048], ["N", 0.0, 0.8333, 0.5048], ["N", 1.0, 0.3333, 0.5048], ["Ga", 0.1667, 0.6667, 0.4604], ["Ga", 0.3333, 1.0, 0.4604], ["Ga", 0.1667, 0.1667, 0.4604], ["Ga", 0.3333, 0.5, 0.4604], ["Ga", 0.5, 0.8333, 0.4604], ["Ga", 0.5, 0.3333, 0.4604], ["Ga", 0.6667, 0.6667, 0.4604], ["Ga", 0.8333, 1.0, 0.4604], ["Ga", 0.6667, 0.1667, 0.4604], ["Ga", 0.8333, 0.5, 0.4604], ["Ga", 0.0, 0.8333, 0.4604], ["Ga", 1.0, 0.3333, 0.4604], ["N", 0.0, 0.5, 0.4458], ["N", 0.1667, 0.8333, 0.4458], ["N", 0.0, 0.0, 0.4458], ["N", 0.1667, 0.3333, 0.4458], ["N", 0.3333, 0.6667, 0.4458], ["N", 0.3333, 0.1667, 0.4458], ["N", 0.5, 0.5, 0.4458], ["N", 0.6667, 0.8333, 0.4458], ["N", 0.5, 0.0, 0.4458], ["N", 0.6667, 0.3333, 0.4458], ["N", 0.8333, 0.6667, 0.4458], ["N", 0.8333, 0.1667, 0.4458], ["Ga", 0.0, 0.5, 0.4014], ["Ga", 0.1667, 0.8333, 0.4014], ["Ga", 0.0, 0.0, 0.4014], ["Ga", 0.1667, 0.3333, 0.4014], ["Ga", 0.3333, 0.6667, 0.4014], ["Ga", 0.3333, 0.1667, 0.4014], ["Ga", 0.5, 0.5, 0.4014], ["Ga", 0.6667, 0.8333, 0.4014], ["Ga", 0.5, 0.0, 0.4014], ["Ga", 0.6667, 0.3333, 0.4014], ["Ga", 0.8333, 0.6667, 0.4014], ["Ga", 0.8333, 0.1667, 0.4014], ["N", 0.1667, 0.6667, 0.3868], ["N", 0.3333, 1.0, 0.3868], ["N", 0.1667, 0.1667, 0.3868], ["N", 0.3333, 0.5, 0.3868], ["N", 0.5, 0.8333, 0.3868], ["N", 0.5, 0.3333, 0.3868], ["N", 0.6667, 0.6667, 0.3868], ["N", 0.8333, 1.0, 0.3868], ["N", 0.6667, 0.1667, 0.3868], ["N", 0.8333, 0.5, 0.3868], ["N", 0.0, 0.8333, 0.3868], ["N", 1.0, 0.3333, 0.3868], ["H", 0.3333, 1.0, 0.3637], ["H", 0.1667, 0.1667, 0.3637], ["H", 0.3333, 0.5, 0.3637], ["H", 0.5, 0.8333, 0.3637], ["H", 0.6667, 0.6667, 0.3637], ["H", 0.6667, 0.1667, 0.3637], ["H", 0.8333, 0.5, 0.3637], ["H", 0.0, 0.8333, 0.3637], ["H", 1.0, 0.3333, 0.3637], ["Ga", 0.9929, 0.4987, 0.9998], ["Ga", 0.1624, 0.832, 0.002], ["Ga", 0.9957, 0.9979, 0.0005], ["Ga", 0.1638, 0.3342, 0.998], ["Ga", 0.3303, 0.6668, 0.0002], ["Ga", 0.3276, 0.1646, 0.9993], ["Ga", 0.4953, 0.5014, 0.9996], ["Ga", 0.6627, 0.8334, 0.9996], ["Ga", 0.4956, 0.9995, 0.0007], ["Ga", 0.662, 0.331, 0.0008], ["Ga", 0.8281, 0.6664, 1.0], ["Ga", 0.8275, 0.1641, 0.9974], ["N", 0.1613, 0.6639, 0.0143], ["N", 0.3297, 0.0004, 0.0151], ["N", 0.1622, 0.1665, 0.0141], ["N", 0.3286, 0.4987, 0.0147], ["N", 0.4975, 0.8337, 0.0149], ["N", 0.4943, 0.3328, 0.0133], ["N", 0.6623, 0.6671, 0.0145], ["N", 0.8296, 1.0, 0.0139], ["N", 0.6639, 0.1653, 0.0149], ["N", 0.8275, 0.4996, 0.0149], ["N", 0.995, 0.8315, 0.0151], ["N", 0.9949, 0.3314, 0.013], ["Ga", 0.166, 0.6659, 0.059], ["Ga", 0.3335, 0.0006, 0.0592], ["Ga", 0.1662, 0.1669, 0.0585], ["Ga", 0.3327, 0.4995, 0.0587], ["Ga", 0.5001, 0.8334, 0.059], ["Ga", 0.499, 0.3333, 0.0585], ["Ga", 0.6662, 0.6669, 0.0588], ["Ga", 0.8328, 0.0003, 0.0585], ["Ga", 0.667, 0.1664, 0.0589], ["Ga", 0.8329, 0.5002, 0.059], ["Ga", 0.999, 0.8332, 0.0593], ["Ga", 0.9993, 0.3325, 0.058], ["N", 0.0, 0.5, 0.0735], ["N", 0.1667, 0.8333, 0.0735], ["N", 0.0, 0.0, 0.0735], ["N", 0.1667, 0.3333, 0.0735], ["N", 0.3333, 0.6667, 0.0735], ["N", 0.3333, 0.1667, 0.0735], ["N", 0.5, 0.5, 0.0735], ["N", 0.6667, 0.8333, 0.0735], ["N", 0.5, 0.0, 0.0735], ["N", 0.6667, 0.3333, 0.0735], ["N", 0.8333, 0.6667, 0.0735], ["N", 0.8333, 0.1667, 0.0735], ["Ga", 0.0, 0.5, 0.118], ["Ga", 0.1667, 0.8333, 0.118], ["Ga", 0.0, 0.0, 0.118], ["Ga", 0.1667, 0.3333, 0.118], ["Ga", 0.3333, 0.6667, 0.118], ["Ga", 0.3333, 0.1667, 0.118], ["Ga", 0.5, 0.5, 0.118], ["Ga", 0.6667, 0.8333, 0.118], ["Ga", 0.5, 0.0, 0.118], ["Ga", 0.6667, 0.3333, 0.118], ["Ga", 0.8333, 0.6667, 0.118], ["Ga", 0.8333, 0.1667, 0.118], ["N", 0.1667, 0.6667, 0.1325], ["N", 0.3333, 1.0, 0.1325], ["N", 0.1667, 0.1667, 0.1325], ["N", 0.3333, 0.5, 0.1325], ["N", 0.5, 0.8333, 0.1325], ["N", 0.5, 0.3333, 0.1325], ["N", 0.6667, 0.6667, 0.1325], ["N", 0.8333, 1.0, 0.1325], ["N", 0.6667, 0.1667, 0.1325], ["N", 0.8333, 0.5, 0.1325], ["N", 0.0, 0.8333, 0.1325], ["N", 1.0, 0.3333, 0.1325], ["Ga", 0.1667, 0.6667, 0.177], ["Ga", 0.3333, 1.0, 0.177], ["Ga", 0.1667, 0.1667, 0.177], ["Ga", 0.3333, 0.5, 0.177], ["Ga", 0.5, 0.8333, 0.177], ["Ga", 0.5, 0.3333, 0.177], ["Ga", 0.6667, 0.6667, 0.177], ["Ga", 0.8333, 1.0, 0.177], ["Ga", 0.6667, 0.1667, 0.177], ["Ga", 0.8333, 0.5, 0.177], ["Ga", 0.0, 0.8333, 0.177], ["Ga", 1.0, 0.3333, 0.177], ["N", 0.0, 0.5, 0.1915], ["N", 0.1667, 0.8333, 0.1915], ["N", 0.0, 0.0, 0.1915], ["N", 0.1667, 0.3333, 0.1915], ["N", 0.3333, 0.6667, 0.1915], ["N", 0.3333, 0.1667, 0.1915], ["N", 0.5, 0.5, 0.1915], ["N", 0.6667, 0.8333, 0.1915], ["N", 0.5, 0.0, 0.1915], ["N", 0.6667, 0.3333, 0.1915], ["N", 0.8333, 0.6667, 0.1915], ["N", 0.8333, 0.1667, 0.1915], ["Ga", 0.0, 0.5, 0.236], ["Ga", 0.1667, 0.8333, 0.236], ["Ga", 0.0, 0.0, 0.236], ["Ga", 0.1667, 0.3333, 0.236], ["Ga", 0.3333, 0.6667, 0.236], ["Ga", 0.3333, 0.1667, 0.236], ["Ga", 0.5, 0.5, 0.236], ["Ga", 0.6667, 0.8333, 0.236], ["Ga", 0.5, 0.0, 0.236], ["Ga", 0.6667, 0.3333, 0.236], ["Ga", 0.8333, 0.6667, 0.236], ["Ga", 0.8333, 0.1667, 0.236], ["N", 0.1667, 0.6667, 0.2505], ["N", 0.3333, 1.0, 0.2505], ["N", 0.1667, 0.1667, 0.2505], ["N", 0.3333, 0.5, 0.2505], ["N", 0.5, 0.8333, 0.2505], ["N", 0.5, 0.3333, 0.2505], ["N", 0.6667, 0.6667, 0.2505], ["N", 0.8333, 1.0, 0.2505], ["N", 0.6667, 0.1667, 0.2505], ["N", 0.8333, 0.5, 0.2505], ["N", 0.0, 0.8333, 0.2505], ["N", 1.0, 0.3333, 0.2505], ["H", 0.3333, 1.0, 0.2737], ["H", 0.1667, 0.1667, 0.2737], ["H", 0.3333, 0.5, 0.2737], ["H", 0.5, 0.8333, 0.2737], ["H", 0.6667, 0.6667, 0.2737], ["H", 0.6667, 0.1667, 0.2737], ["H", 0.8333, 0.5, 0.2737], ["H", 0.0, 0.8333, 0.2737], ["H", 1.0, 0.3333, 0.2737], ["O", 0.3517, 0.7233, 0.6784], ["N", 0.6649, 0.1077, 0.8508], ["O", 0.0162, 0.4835, 0.6788], ["O", 0.5346, 0.2023, 0.7328], ["O", 0.6643, 0.3169, 0.9588], ["N", 0.1743, 0.3377, 0.9546], ["Ti", 0.2219, 0.8943, 0.774], ["Ti", 0.8449, 0.5276, 0.9338], ["N", 0.1042, 0.4736, 0.7371], ["Ti", 0.6094, 0.8568, 0.7615], ["O", 0.1363, 0.8334, 0.6781], ["N", 0.8212, 0.67, 0.9564], ["Ti", 0.1188, 0.2422, 0.8738], ["O", 0.9883, 0.5338, 0.8422], ["N", 0.3435, 0.6744, 0.9575], ["N", 0.0164, 0.8279, 0.784], ["O", 0.704, 0.8558, 0.8463], ["Ti", 0.6443, 0.6545, 0.9318], ["O", 0.2122, 0.3994, 0.8473], ["Ti", 0.2816, 0.1145, 0.8336], ["Ti", 0.1561, 0.1757, 0.934], ["O", 0.1903, 0.7343, 0.8002], ["O", 0.5297, 0.5067, 0.6788], ["Tb", 0.1577, 0.6742, 0.7071], ["Ti", 0.5027, 0.0105, 0.8749], ["Ti", 0.5249, 0.8483, 0.6986], ["O", 0.9722, 0.2962, 0.8722], ["Ti", 0.2064, 0.2147, 0.7051], ["N", 0.4669, 0.7458, 0.7349], ["N", 0.6119, 0.966, 0.7974], ["Tb", 0.1531, 0.683, 0.88], ["O", 0.2603, 0.2905, 0.9014], ["O", 0.0734, 0.8089, 0.8487], ["O", 0.1831, 0.5267, 0.9071], ["O", 0.148, 0.9735, 0.912], ["O", 0.3386, 0.8645, 0.9086], ["O", 0.668, 0.8464, 0.6786], ["O", 0.2568, 0.8489, 0.7392], ["O", 0.3373, 0.3466, 0.7299], ["Ti", 0.0413, 0.889, 0.7065], ["Ti", 0.3217, 0.5308, 0.9331], ["Tb", 0.3216, 0.5238, 0.7523], ["O", 0.6866, 0.9919, 0.7287], ["O", 0.3887, 0.2981, 0.8359], ["O", 0.6663, 0.5098, 0.9099], ["Ti", 0.2862, 0.9778, 0.936], ["O", 0.1667, 0.0422, 0.7294], ["Tb", 0.9175, 0.8817, 0.8569], ["O", 0.5157, 0.1585, 0.9038], ["N", 0.4957, 0.6712, 0.91], ["O", 0.661, 0.8353, 0.9562], ["O", 0.1509, 0.3253, 0.6805], ["N", 0.8046, 0.146, 0.9534], ["Ti", 0.3567, 0.444, 0.8235], ["Ti", 0.7993, 0.9934, 0.9265], ["O", 0.1225, 0.0922, 0.8543], ["Ti", 0.7016, 0.4715, 0.8128], ["Ti", 0.6471, 0.1924, 0.7077], ["O", 0.5062, 0.5964, 0.849], ["Ti", 0.0081, 0.6998, 0.8148], ["N", 0.7917, 0.3551, 0.9062], ["O", 0.7175, 0.7813, 0.7766], ["O", 0.6935, 0.5544, 0.7364], ["N", 0.5628, 0.4996, 0.7975], ["O", 0.4018, 0.9712, 0.7904], ["N", 0.991, 0.132, 0.9085], ["Tb", 0.9148, 0.3883, 0.7702], ["O", 0.3013, 0.1404, 0.9567], ["Ti", 0.6272, 0.6819, 0.8124], ["O", 0.534, 0.0217, 0.6822], ["Ti", 0.6388, 0.3484, 0.8904], ["O", 0.9207, 0.0237, 0.8142], ["N", 0.8866, 0.8818, 0.7315], ["O", 0.305, 0.1842, 0.6775], ["Ti", 0.8645, 0.3377, 0.8485], ["N", 0.409, 0.8013, 0.8545], ["O", 0.9957, 0.0006, 0.679], ["Tb", 0.4384, 0.2882, 0.7667], ["N", 0.8573, 0.2513, 0.8113], ["O", 0.276, 0.3643, 0.7872], ["O", 0.8604, 0.5426, 0.7869], ["O", 0.7947, 0.6688, 0.8284], ["N", 0.6341, 0.9713, 0.9061], ["Ti", 0.0047, 0.3391, 0.7066], ["N", 0.4861, 0.0009, 0.9571], ["Ti", 0.4754, 0.8397, 0.9346], ["Ti", 0.5599, 0.1129, 0.8139], ["O", 0.1582, 0.8443, 0.9598], ["O", 0.2514, 0.0919, 0.7905], ["O", 0.9621, 0.4904, 0.9577], ["O", 0.9828, 0.7112, 0.7272], ["O", 0.8235, 0.6569, 0.6771], ["Ti", 0.8561, 0.7216, 0.7529], ["N", 0.0052, 0.1717, 0.7287], ["O", 0.5009, 0.5283, 0.9573], ["O", 0.8221, 0.2957, 0.7273], ["O", 0.9908, 0.9908, 0.9577], ["N", 0.8237, 0.829, 0.9079], ["Ti", 0.5406, 0.7545, 0.8705], ["O", 0.8474, 0.163, 0.6799], ["N", 0.4109, 0.0625, 0.8448], ["O", 0.9807, 0.6722, 0.9107], ["N", 0.4399, 0.672, 0.7967], ["Tb", 0.0324, 0.0482, 0.771], ["Ti", 0.6784, 0.5149, 0.6961], ["Ti", 0.8625, 0.0265, 0.7075], ["O", 0.6975, 0.3826, 0.85], ["Ti", 0.395, 0.8024, 0.811], ["O", 0.6702, 0.3404, 0.6803], ["Ti", 0.7721, 0.0518, 0.8228], ["Ti", 0.6465, 0.1615, 0.938], ["O", 0.61, 0.2818, 0.794], ["Ti", 0.9648, 0.8328, 0.9319], ["Tb", 0.9852, 0.3373, 0.9249]]}, "structure_after_r2scan": {"lattice_angstrom": [[9.567, 5.524, 0.0], [-9.567, 5.524, 0.0], [0.0, 0.0, 44.02]], "sites_fractional": [["Ga", 0.0011, 0.4967, 0.6373], ["Ga", 0.1661, 0.8362, 0.6368], ["Ga", 0.0013, 0.0019, 0.6363], ["Ga", 0.1672, 0.334, 0.6385], ["Ga", 0.3381, 0.674, 0.6383], ["Ga", 0.3335, 0.1697, 0.6376], ["Ga", 0.5041, 0.5013, 0.6381], ["Ga", 0.6706, 0.835, 0.6361], ["Ga", 0.505, 0.0037, 0.6393], ["Ga", 0.6693, 0.3336, 0.6369], ["Ga", 0.8351, 0.6677, 0.6361], ["Ga", 0.8373, 0.1663, 0.6381], ["N", 0.1679, 0.6682, 0.6235], ["N", 0.3372, 0.0028, 0.6242], ["N", 0.1671, 0.1689, 0.6224], ["N", 0.336, 0.5033, 0.6249], ["N", 0.5039, 0.8382, 0.6228], ["N", 0.5023, 0.3338, 0.6229], ["N", 0.6679, 0.6677, 0.6222], ["N", 0.8357, 0.0014, 0.6222], ["N", 0.6707, 0.1681, 0.6234], ["N", 0.8362, 0.4999, 0.6227], ["N", 0.0, 0.8352, 0.622], ["N", 0.002, 0.3321, 0.6225], ["Ga", 0.1668, 0.6667, 0.5789], ["Ga", 0.3346, 0.0008, 0.5791], ["Ga", 0.1667, 0.1673, 0.5784], ["Ga", 0.3336, 0.5004, 0.5794], ["Ga", 0.5004, 0.8344, 0.5786], ["Ga", 0.5003, 0.3335, 0.5786], ["Ga", 0.6666, 0.6667, 0.5783], ["Ga", 0.8338, 0.0005, 0.5782], ["Ga", 0.6672, 0.1666, 0.5789], ["Ga", 0.8339, 0.4998, 0.5784], ["Ga", 0.9998, 0.8337, 0.578], ["Ga", 0.0003, 0.3328, 0.5786], ["N", 0.0, 0.5, 0.5638], ["N", 0.1667, 0.8333, 0.5638], ["N", 0.0, 0.0, 0.5638], ["N", 0.1667, 0.3333, 0.5638], ["N", 0.3333, 0.6667, 0.5638], ["N", 0.3333, 0.1667, 0.5638], ["N", 0.5, 0.5, 0.5638], ["N", 0.6667, 0.8333, 0.5638], ["N", 0.5, 0.0, 0.5638], ["N", 0.6667, 0.3333, 0.5638], ["N", 0.8333, 0.6667, 0.5638], ["N", 0.8333, 0.1667, 0.5638], ["Ga", 0.0, 0.5, 0.5194], ["Ga", 0.1667, 0.8333, 0.5194], ["Ga", 0.0, 0.0, 0.5194], ["Ga", 0.1667, 0.3333, 0.5194], ["Ga", 0.3333, 0.6667, 0.5194], ["Ga", 0.3333, 0.1667, 0.5194], ["Ga", 0.5, 0.5, 0.5194], ["Ga", 0.6667, 0.8333, 0.5194], ["Ga", 0.5, 0.0, 0.5194], ["Ga", 0.6667, 0.3333, 0.5194], ["Ga", 0.8333, 0.6667, 0.5194], ["Ga", 0.8333, 0.1667, 0.5194], ["N", 0.1667, 0.6667, 0.5048], ["N", 0.3333, 1.0, 0.5048], ["N", 0.1667, 0.1667, 0.5048], ["N", 0.3333, 0.5, 0.5048], ["N", 0.5, 0.8333, 0.5048], ["N", 0.5, 0.3333, 0.5048], ["N", 0.6667, 0.6667, 0.5048], ["N", 0.8333, 1.0, 0.5048], ["N", 0.6667, 0.1667, 0.5048], ["N", 0.8333, 0.5, 0.5048], ["N", 0.0, 0.8333, 0.5048], ["N", 1.0, 0.3333, 0.5048], ["Ga", 0.1667, 0.6667, 0.4604], ["Ga", 0.3333, 1.0, 0.4604], ["Ga", 0.1667, 0.1667, 0.4604], ["Ga", 0.3333, 0.5, 0.4604], ["Ga", 0.5, 0.8333, 0.4604], ["Ga", 0.5, 0.3333, 0.4604], ["Ga", 0.6667, 0.6667, 0.4604], ["Ga", 0.8333, 1.0, 0.4604], ["Ga", 0.6667, 0.1667, 0.4604], ["Ga", 0.8333, 0.5, 0.4604], ["Ga", 0.0, 0.8333, 0.4604], ["Ga", 1.0, 0.3333, 0.4604], ["N", 0.0, 0.5, 0.4458], ["N", 0.1667, 0.8333, 0.4458], ["N", 0.0, 0.0, 0.4458], ["N", 0.1667, 0.3333, 0.4458], ["N", 0.3333, 0.6667, 0.4458], ["N", 0.3333, 0.1667, 0.4458], ["N", 0.5, 0.5, 0.4458], ["N", 0.6667, 0.8333, 0.4458], ["N", 0.5, 0.0, 0.4458], ["N", 0.6667, 0.3333, 0.4458], ["N", 0.8333, 0.6667, 0.4458], ["N", 0.8333, 0.1667, 0.4458], ["Ga", 0.0, 0.5, 0.4014], ["Ga", 0.1667, 0.8333, 0.4014], ["Ga", 0.0, 0.0, 0.4014], ["Ga", 0.1667, 0.3333, 0.4014], ["Ga", 0.3333, 0.6667, 0.4014], ["Ga", 0.3333, 0.1667, 0.4014], ["Ga", 0.5, 0.5, 0.4014], ["Ga", 0.6667, 0.8333, 0.4014], ["Ga", 0.5, 0.0, 0.4014], ["Ga", 0.6667, 0.3333, 0.4014], ["Ga", 0.8333, 0.6667, 0.4014], ["Ga", 0.8333, 0.1667, 0.4014], ["N", 0.1667, 0.6667, 0.3868], ["N", 0.3333, 1.0, 0.3868], ["N", 0.1667, 0.1667, 0.3868], ["N", 0.3333, 0.5, 0.3868], ["N", 0.5, 0.8333, 0.3868], ["N", 0.5, 0.3333, 0.3868], ["N", 0.6667, 0.6667, 0.3868], ["N", 0.8333, 1.0, 0.3868], ["N", 0.6667, 0.1667, 0.3868], ["N", 0.8333, 0.5, 0.3868], ["N", 0.0, 0.8333, 0.3868], ["N", 1.0, 0.3333, 0.3868], ["H", 0.3333, 1.0, 0.3637], ["H", 0.1667, 0.1667, 0.3637], ["H", 0.3333, 0.5, 0.3637], ["H", 0.5, 0.8333, 0.3637], ["H", 0.6667, 0.6667, 0.3637], ["H", 0.6667, 0.1667, 0.3637], ["H", 0.8333, 0.5, 0.3637], ["H", 0.0, 0.8333, 0.3637], ["H", 1.0, 0.3333, 0.3637], ["Ga", 0.9959, 0.4973, 0.0001], ["Ga", 0.1647, 0.8313, 0.0021], ["Ga", 0.9974, 0.9973, 0.0005], ["Ga", 0.1659, 0.3324, 0.9983], ["Ga", 0.3327, 0.6663, 0.0], ["Ga", 0.3295, 0.1631, 0.999], ["Ga", 0.4976, 0.501, 0.9994], ["Ga", 0.6648, 0.8332, 0.9997], ["Ga", 0.4985, 0.9995, 0.0004], ["Ga", 0.6651, 0.3313, 0.0011], ["Ga", 0.8297, 0.6647, 0.0004], ["Ga", 0.8304, 0.1635, 0.997], ["N", 0.1639, 0.6634, 0.0144], ["N", 0.332, 0.9997, 0.015], ["N", 0.1647, 0.1649, 0.0141], ["N", 0.331, 0.4983, 0.0146], ["N", 0.4995, 0.8335, 0.015], ["N", 0.4964, 0.3319, 0.0131], ["N", 0.6641, 0.6667, 0.0146], ["N", 0.8318, 0.9995, 0.014], ["N", 0.6668, 0.1653, 0.0148], ["N", 0.8307, 0.4991, 0.0151], ["N", 0.9972, 0.8311, 0.0151], ["N", 0.9971, 0.3302, 0.0133], ["Ga", 0.1665, 0.6658, 0.059], ["Ga", 0.3338, 0.0007, 0.0591], ["Ga", 0.1666, 0.1669, 0.0585], ["Ga", 0.3328, 0.4995, 0.0587], ["Ga", 0.5002, 0.8335, 0.059], ["Ga", 0.4992, 0.3332, 0.0584], ["Ga", 0.6662, 0.6669, 0.0588], ["Ga", 0.8329, 0.0004, 0.0585], ["Ga", 0.6674, 0.1662, 0.0588], ["Ga", 0.8332, 0.5001, 0.0592], ["Ga", 0.9993, 0.8332, 0.0592], ["Ga", 0.9994, 0.3322, 0.0581], ["N", 0.0, 0.5, 0.0735], ["N", 0.1667, 0.8333, 0.0735], ["N", 0.0, 0.0, 0.0735], ["N", 0.1667, 0.3333, 0.0735], ["N", 0.3333, 0.6667, 0.0735], ["N", 0.3333, 0.1667, 0.0735], ["N", 0.5, 0.5, 0.0735], ["N", 0.6667, 0.8333, 0.0735], ["N", 0.5, 0.0, 0.0735], ["N", 0.6667, 0.3333, 0.0735], ["N", 0.8333, 0.6667, 0.0735], ["N", 0.8333, 0.1667, 0.0735], ["Ga", 0.0, 0.5, 0.118], ["Ga", 0.1667, 0.8333, 0.118], ["Ga", 0.0, 0.0, 0.118], ["Ga", 0.1667, 0.3333, 0.118], ["Ga", 0.3333, 0.6667, 0.118], ["Ga", 0.3333, 0.1667, 0.118], ["Ga", 0.5, 0.5, 0.118], ["Ga", 0.6667, 0.8333, 0.118], ["Ga", 0.5, 0.0, 0.118], ["Ga", 0.6667, 0.3333, 0.118], ["Ga", 0.8333, 0.6667, 0.118], ["Ga", 0.8333, 0.1667, 0.118], ["N", 0.1667, 0.6667, 0.1325], ["N", 0.3333, 1.0, 0.1325], ["N", 0.1667, 0.1667, 0.1325], ["N", 0.3333, 0.5, 0.1325], ["N", 0.5, 0.8333, 0.1325], ["N", 0.5, 0.3333, 0.1325], ["N", 0.6667, 0.6667, 0.1325], ["N", 0.8333, 1.0, 0.1325], ["N", 0.6667, 0.1667, 0.1325], ["N", 0.8333, 0.5, 0.1325], ["N", 0.0, 0.8333, 0.1325], ["N", 1.0, 0.3333, 0.1325], ["Ga", 0.1667, 0.6667, 0.177], ["Ga", 0.3333, 1.0, 0.177], ["Ga", 0.1667, 0.1667, 0.177], ["Ga", 0.3333, 0.5, 0.177], ["Ga", 0.5, 0.8333, 0.177], ["Ga", 0.5, 0.3333, 0.177], ["Ga", 0.6667, 0.6667, 0.177], ["Ga", 0.8333, 1.0, 0.177], ["Ga", 0.6667, 0.1667, 0.177], ["Ga", 0.8333, 0.5, 0.177], ["Ga", 0.0, 0.8333, 0.177], ["Ga", 1.0, 0.3333, 0.177], ["N", 0.0, 0.5, 0.1915], ["N", 0.1667, 0.8333, 0.1915], ["N", 0.0, 0.0, 0.1915], ["N", 0.1667, 0.3333, 0.1915], ["N", 0.3333, 0.6667, 0.1915], ["N", 0.3333, 0.1667, 0.1915], ["N", 0.5, 0.5, 0.1915], ["N", 0.6667, 0.8333, 0.1915], ["N", 0.5, 0.0, 0.1915], ["N", 0.6667, 0.3333, 0.1915], ["N", 0.8333, 0.6667, 0.1915], ["N", 0.8333, 0.1667, 0.1915], ["Ga", 0.0, 0.5, 0.236], ["Ga", 0.1667, 0.8333, 0.236], ["Ga", 0.0, 0.0, 0.236], ["Ga", 0.1667, 0.3333, 0.236], ["Ga", 0.3333, 0.6667, 0.236], ["Ga", 0.3333, 0.1667, 0.236], ["Ga", 0.5, 0.5, 0.236], ["Ga", 0.6667, 0.8333, 0.236], ["Ga", 0.5, 0.0, 0.236], ["Ga", 0.6667, 0.3333, 0.236], ["Ga", 0.8333, 0.6667, 0.236], ["Ga", 0.8333, 0.1667, 0.236], ["N", 0.1667, 0.6667, 0.2505], ["N", 0.3333, 1.0, 0.2505], ["N", 0.1667, 0.1667, 0.2505], ["N", 0.3333, 0.5, 0.2505], ["N", 0.5, 0.8333, 0.2505], ["N", 0.5, 0.3333, 0.2505], ["N", 0.6667, 0.6667, 0.2505], ["N", 0.8333, 1.0, 0.2505], ["N", 0.6667, 0.1667, 0.2505], ["N", 0.8333, 0.5, 0.2505], ["N", 0.0, 0.8333, 0.2505], ["N", 1.0, 0.3333, 0.2505], ["H", 0.3333, 1.0, 0.2737], ["H", 0.1667, 0.1667, 0.2737], ["H", 0.3333, 0.5, 0.2737], ["H", 0.5, 0.8333, 0.2737], ["H", 0.6667, 0.6667, 0.2737], ["H", 0.6667, 0.1667, 0.2737], ["H", 0.8333, 0.5, 0.2737], ["H", 0.0, 0.8333, 0.2737], ["H", 1.0, 0.3333, 0.2737], ["O", 0.3569, 0.7219, 0.6794], ["N", 0.6946, 0.1275, 0.853], ["O", 0.018, 0.4792, 0.6786], ["O", 0.5422, 0.205, 0.7321], ["O", 0.6762, 0.3216, 0.9591], ["N", 0.1758, 0.3312, 0.9551], ["Ti", 0.2599, 0.918, 0.7713], ["Ti", 0.8524, 0.5228, 0.9348], ["N", 0.1054, 0.474, 0.7376], ["Ti", 0.6157, 0.8455, 0.764], ["O", 0.1381, 0.8342, 0.678], ["N", 0.822, 0.6626, 0.957], ["Ti", 0.1485, 0.257, 0.8729], ["O", 0.0104, 0.5472, 0.8426], ["N", 0.3526, 0.6764, 0.9574], ["N", 0.0449, 0.846, 0.783], ["O", 0.7419, 0.8769, 0.8483], ["Ti", 0.6503, 0.6445, 0.9309], ["O", 0.2495, 0.4093, 0.8482], ["Ti", 0.3161, 0.1287, 0.8316], ["Ti", 0.1623, 0.174, 0.9346], ["O", 0.2275, 0.7727, 0.8019], ["O", 0.5363, 0.5015, 0.6792], ["Tb", 0.1582, 0.6736, 0.7059], ["Ti", 0.524, 0.0201, 0.8734], ["Ti", 0.5362, 0.8435, 0.6999], ["O", 0.0012, 0.3086, 0.8719], ["Ti", 0.2125, 0.2168, 0.7058], ["N", 0.5046, 0.7276, 0.7327], ["N", 0.6517, 0.996, 0.7989], ["Tb", 0.1675, 0.6923, 0.8809], ["O", 0.2736, 0.2979, 0.9036], ["O", 0.1027, 0.8265, 0.8499], ["O", 0.1947, 0.5293, 0.9079], ["O", 0.1455, 0.9625, 0.9114], ["O", 0.3478, 0.8696, 0.9091], ["O", 0.677, 0.848, 0.6781], ["O", 0.2796, 0.8391, 0.7394], ["O", 0.3372, 0.3481, 0.7315], ["Ti", 0.0424, 0.8902, 0.7059], ["Ti", 0.3328, 0.5317, 0.9328], ["Tb", 0.3279, 0.5347, 0.7537], ["O", 0.6824, 0.993, 0.7283], ["O", 0.4344, 0.3108, 0.8388], ["O", 0.6687, 0.5031, 0.9098], ["Ti", 0.2888, 0.9703, 0.9353], ["O", 0.1725, 0.0367, 0.729], ["Tb", 0.9615, 0.9107, 0.8623], ["O", 0.5321, 0.1621, 0.9036], ["N", 0.5025, 0.6681, 0.91], ["O", 0.6618, 0.8386, 0.9567], ["O", 0.1546, 0.3238, 0.681], ["N", 0.8111, 0.1458, 0.9529], ["Ti", 0.4071, 0.4567, 0.8272], ["Ti", 0.8136, 0.9938, 0.9265], ["O", 0.1658, 0.1116, 0.855], ["Ti", 0.7377, 0.4918, 0.814], ["Ti", 0.65, 0.1836, 0.7074], ["O", 0.536, 0.6257, 0.8483], ["Ti", 0.0429, 0.7276, 0.814], ["N", 0.8062, 0.3589, 0.906], ["O", 0.7477, 0.8002, 0.7801], ["O", 0.6961, 0.5405, 0.738], ["N", 0.6032, 0.5266, 0.8012], ["O", 0.4436, 0.0004, 0.7852], ["N", 0.9993, 0.124, 0.9066], ["Tb", 0.908, 0.3917, 0.7694], ["O", 0.3027, 0.1351, 0.9565], ["Ti", 0.6799, 0.7108, 0.8178], ["O", 0.5372, 0.0198, 0.6816], ["Ti", 0.653, 0.3487, 0.8893], ["O", 0.959, 0.0503, 0.8174], ["N", 0.8875, 0.8771, 0.7314], ["O", 0.311, 0.1871, 0.6781], ["Ti", 0.8907, 0.3537, 0.8496], ["N", 0.4426, 0.8206, 0.8559], ["O", 0.9954, 0.9988, 0.679], ["Tb", 0.4852, 0.3301, 0.7647], ["N", 0.8725, 0.2658, 0.8124], ["O", 0.3344, 0.4008, 0.7895], ["O", 0.8922, 0.5718, 0.7868], ["O", 0.832, 0.6922, 0.8313], ["N", 0.6444, 0.9598, 0.9045], ["Ti", 0.0082, 0.339, 0.7071], ["N", 0.4952, 0.0034, 0.9569], ["Ti", 0.491, 0.8395, 0.9367], ["Ti", 0.6101, 0.1412, 0.8124], ["O", 0.1622, 0.8398, 0.96], ["O", 0.2823, 0.1163, 0.7896], ["O", 0.9706, 0.4874, 0.958], ["O", 0.9915, 0.7144, 0.7276], ["O", 0.8273, 0.65, 0.6777], ["Ti", 0.8683, 0.7231, 0.7536], ["N", 0.009, 0.1687, 0.7288], ["O", 0.5038, 0.5246, 0.9573], ["O", 0.8267, 0.2947, 0.7263], ["O", 0.9919, 0.9885, 0.9579], ["N", 0.8253, 0.8214, 0.9098], ["Ti", 0.5749, 0.786, 0.8745], ["O", 0.8498, 0.1605, 0.68], ["N", 0.4393, 0.0642, 0.8405], ["O", 0.9859, 0.6693, 0.9117], ["N", 0.4704, 0.722, 0.7929], ["Tb", 0.0484, 0.0523, 0.7715], ["Ti", 0.6831, 0.5072, 0.6966], ["Ti", 0.8628, 0.026, 0.7081], ["O", 0.7222, 0.3924, 0.8498], ["Ti", 0.4288, 0.8434, 0.812], ["O", 0.6758, 0.337, 0.68], ["Ti", 0.8036, 0.0669, 0.8257], ["Ti", 0.6547, 0.1659, 0.9387], ["O", 0.6587, 0.3125, 0.7909], ["Ti", 0.9668, 0.825, 0.9333], ["Tb", 0.9967, 0.3367, 0.9237]]}, "definitions": "The barrier for holes is the channel's valence edge less the insulator's, and that for electrons is the insulator's conduction edge less the channel's. By our own rule, the glass's valence edge passes over one filled level for every 20 anions, which in oxides usually puts it 0.2 to 0.7 eV under the highest, and with nitrogen can put it further. Its conduction edge passes over up to as many empty levels that are spread over fewer than ten atoms.", "run_times": ["r²SCAN and HSE06 on the channel's crystal in our DFT code (4 atoms): 11 s on 16 vCPUs (Intel Xeon).", "melt, quench and vibrations of the glass with PET-MAD, 6 runs (106 atoms): 1,986 to 2,286 s each on 4 vCPUs (AMD EPYC).", "r²SCAN relaxation of the glass in our DFT code, 6 runs (106 atoms): 221 to 423 s each on 16 vCPUs (Intel Xeon).", "levels of the glass in our DFT code, once with HSE06 and twice with dielectric-dependent PBE0, 6 runs (106 atoms): 435 to 721 s each on 16 vCPUs (Intel Xeon).", "melt and quench of the insulator on the channel with PET-MAD, 10 runs (282 atoms): 935 to 2,429 s each on 16 vCPUs (AMD EPYC, Intel Xeon).", "r²SCAN relaxation of the stack in our DFT code, 10 runs (372 atoms): 418 to 1,130 s each on 16 vCPUs (Intel Xeon)."]}